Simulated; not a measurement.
{"formula": "Mg2RhH5", "space_group": "P4/nmm", "property": "refractive index and optical absorption", "method": {"name": "r²SCAN by independent particles, moved to HSE06's gap, without excitons, local fields, phonons or spin–orbit coupling", "program": "dft", "known_error": "In our tests on 54 crystals with direct gaps over 1.2 eV, it missed the refractive index measured below the gap by 3% on average, while Abbe numbers were about a quarter too high, and absorption near the edge was often only half the measured."}, "notes": ["The onsets share the error of HSE06's gap. In our tests on 13 compounds of Ru, Rh or Os without moments, to which it gave under 2.3 eV, HSE06's gap was always wider than the measured one, by 0.35 eV on average.", "Coordinates of k are in the reciprocal axes of the conventional cell."], "caution": "The crystal's structure or ground state is in some doubt; see the notes after the results.", "structure": {"origin_choice": 2, "cell": {"a": 4.571, "c": 6.825}, "sites": [["Mg", "2a", 0.75, 0.25, 0], ["Mg", "2b", 0.75, 0.25, 0.5], ["Rh", "2c", 0.25, 0.25, 0.2447], ["H", "2c", 0.25, 0.25, 0.9973], ["H", "8j", 0.0019, 0.0019, 0.7284]], "relaxed_in": "r²SCAN", "starting_structure": "a guess, made by putting other elements into another crystal's structure, and relaxing or resizing it with learned potentials"}, "values": {"refractive_index_at_long_wavelengths": 2.54, "electronic_permittivity": 6.45, "refractive_index_at_589_nm": 2.85, "refractive_index_at_589_nm_by_polarisation": {"across c": 2.65, "along c": 3.23}, "birefringence_at_long_wavelengths": 0.29, "birefringence_at_589_nm": 0.581, "abbe_number": null, "onset_of_direct_absorption_at_1_per_μm_eV": 2.52, "onset_above_band_gap_eV": 1.23, "onset_of_direct_absorption_at_10_per_μm_eV": 2.63, "direct_absorption_at_589_nm_per_μm": 0, "efficiency_of_an_ideal_solar_cell_0.5_μm_thick_by_direct_absorption_percent": 5.2}, "ground_state": {"method": "r²SCAN", "program": "dft", "energy_above_hull_meV_per_atom": 0, "magnetic_order": "none"}, "notes_on_the_results": {"notes": ["Every transition is moved up by 0.54 eV, which makes the least direct gap 2.52 eV, as in HSE06. The band gap in HSE06 is 1.29 eV, and without phonons nothing is absorbed between the two.", "The transition across r²SCAN's least direct gap, at a point near k = (0.35, 0.35, 0), is weak: its Kane energy 2|p|²/m is 0.97 eV, as a mean over polarisations (0.00 across c and 2.9 along c). The first transition at that point whose mean Kane energy is 1 eV or more lies 2.29 eV higher.", "Some polarisation reaches 1 per μm at 2.52 eV, and at 2.68 eV all of them do, a spread of 0.16 eV. By axis, it is first reached at 2.68 eV across c and 2.52 eV along c.", "Up to 10 eV, the mean ε₂, smoothed by 0.1 eV, has peaks of 8.4 at 3.4 eV, 6.7 at 6.3 eV and 6.5 at 8.4 eV.", "The mean index rises by 0.6385 from 656 to 486 nm, for an Abbe number of 2.9, which doesn't count, since the crystal absorbs at or near those wavelengths.", "Sunlight (AM1.5G) offers 36.1 mA/cm² above the band gap of 1.29 eV, of which a film 500 nm thick on a mirror, with no reflection at its front, absorbs 5.9 by direct transitions. With only the radiative loss of a perfect absorber with that gap, a film's efficiency would be 5.2%. With so indirect a gap a real film also absorbs with a phonon's help, as silicon does, and could be far more efficient.", "The remaining notes are on the crystal's structure and ground state.", "Learned potentials relaxed some other structures of this formula and put them higher, and DFT didn't calculate them, so one may still be lower.", "At its size, the gap in r²SCAN is typically 20 to 40% too narrow, by our tests, and can be under half the real one."]}, "run_times": {"this_property": ["HSE06 single point with band energies (16 atoms, 108 k-points, bands at 2 k-points): 10 s on 16 vCPUs (AMD EPYC).", "r²SCAN single point with independent-particle optics (16 atoms, 216 k-points, 89 bands, k·p interpolation between the k-points): 33 s on 4 vCPUs (AMD EPYC).", "r²SCAN single point with independent-particle optics (16 atoms, 216 k-points, 1 k-point for the optics, 31 empty bands): 9 s on 4 vCPUs (AMD EPYC).", "Together these used 5.5 vCPU-minutes."]}}